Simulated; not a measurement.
{"formula": "Li2PtH6", "space_group": "Fm-3m", "property": "point defect", "of": {"defect": "H vacancy"}, "method": {"name": "HSE06 supercell at one k-point, with the atoms held where r²SCAN left them after a search in PBEsol, and corrected for its size", "program": "VASP 6.6.1, with our DFT code for the band gap and the permittivities, and pydefect 0.10.1 for the correction", "known_error": "Seven anion vacancies' levels were 0.5 eV from measured ones on average."}, "notes": ["Charges from +1 to −1 were calculated, in a supercell of 72 atoms whose images lie 9.5 Å apart. There, at one mean-value k-point, away from Γ, VASP relaxed six defect structures with PBEsol, and then, with r²SCAN, the best at each charge that the defect held. A relaxation stops, often at its first step in the second functional, once it is predicted to gain under 4 meV more in the first or 8 meV in the second, and that gain is counted. One that runs out of steps may have up to 50 meV left. The size correction (after Kumagai and Oba) uses a static permittivity of 12.3.", "In such a compound of Pt, HSE06's gap may be too wide as well as too narrow, and the levels' depths err with it.", "The remaining notes are on the crystal's structure and ground state.", "The gap in r²SCAN is typically 20 to 30% too narrow, by our tests."], "values": {"host_band_gap_eV": 3.9, "stable_charges": [1, 0, -1], "transition_levels": [{"charges": "+1/0", "above_valence_band_eV": 2.62, "below_conduction_band_eV": 1.27}, {"charges": "0/-1", "above_valence_band_eV": 3.0, "below_conduction_band_eV": 0.89}]}, "structure": {"cell": {"a": 6.692}, "sites": [["Li", "8c", 0.25, 0.25, 0.25], ["Pt", "4a", 0, 0, 0], ["H", "24e", 0.2436, 0, 0]], "relaxed_in": "r²SCAN", "starting_structure": "a calculated one from the Materials Project"}, "ground_state": {"method": "r²SCAN", "program": "our DFT code", "energy_above_hull_meV_per_atom": 0, "magnetic_order": "none"}, "notes_on_the_results": {"notes": ["VASP then ran HSE06 on three of the defect's structures and on the perfect cell, with the atoms held. Those are the states that were stable in r²SCAN or might become so, and the hybrid hasn't tested any other charge. The valence-band top is the perfect cell's highest level, moved by r²SCAN's step from its k-point to the true top, and the gap of 3.9 eV is HSE06's by our DFT code. These values leave out spin–orbit coupling, which narrows the ground state's gap by 0.06 eV.", "As the Fermi level rises through the gap, the defect's charge goes from +1 to 0, then −1. (+1/0) lies 2.62 eV above the valence-band top and 1.27 eV below the conduction-band bottom. (0/−1) lies 3.00 eV above the valence-band top and 0.89 eV below the conduction-band bottom.", "Counting from the valence-band top, the study from r²SCAN's energies, in the same gap, has (+1/0) at 2.48 eV; (0/−1) at 3.06 eV.", "At a charge of +1, its nearest Pt (at first 1.63 Å away) moves by under 0.05 Å on average. At a charge of 0, with one unpaired electron and 60% of the atoms' spin on one Pt, its nearest Pt (at first 1.63 Å away) moves by under 0.05 Å on average. At a charge of −1, its nearest Pt (at first 1.63 Å away) moves by under 0.05 Å on average."]}, "run_times": {"this_property": ["Our DFT code, HSE06 single point with band energies (9 atoms, 4×4×4 k-mesh, bands at 2 k-points): 4 s on 16 vCPUs (Intel Xeon).", "Our DFT code, r²SCAN single point with band energies (9 atoms, 6×6×6 k-mesh, bands at 4 k-points): 3 s on 4 vCPUs (AMD EPYC).", "Our DFT code, r²SCAN DFPT Γ-point phonons, permittivity and Born charges with their ground state (9 atoms, 5×5×5 k-mesh, 6×6×6 k-mesh for the field's response in a reduced basis, 10×10×10 k-mesh for the sum of the electric susceptibility): 71 s on 4 vCPUs (Intel Xeon).", "pydefect, finite-size charge corrections, 7 runs: 2 to 3 s each on 4 vCPUs (AMD EPYC), summing to 15 s.", "Its runs, timed or not, include those on the perfect crystal, and the semilocal search for the defect's structures."]}}